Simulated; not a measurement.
{"formula": "Na3(CO3)F", "space_group": "R-3c", "property": "orbital make-up of the electronic states", "method": {"name": "r²SCAN, with Löwdin's projections of the states", "program": "our DFT code", "known_error": "In our tests on 61 crystals, our DFT code and VASP agreed within 0.05 eV on a centre and 1 point on a share nine times in ten, but another choice of orbitals often changes a share by 10 to 60% of itself, and typically moves a centre by 0.1 eV, or by 0.3 for an early metal's d and 0.7 for a metal's p."}, "notes": ["Our DFT code projects the states on free atoms' orbitals, made orthogonal by Löwdin's method, and our own script averages over energy, so counts and shares are approximate.", "A shell's centre is the mean energy of the middle 80% of its filled states, over all its element's atoms, and its marks are the means around their 10% and 90% points. Its count includes its share of the bonds, so a formally empty shell has one too.", "What a shell has below the lowest energy that is counted, as in the 2s bands of N, O and F, is left out, so its count can be short.", "Energies are from the valence-band top, and states are counted down to −12 eV. A shell may have gaps between its marks, so its centre is a mean and needn't be a level. Weight in a distant band can pull a mark far out, and the centre too.", "The shares of the highest filled and the lowest empty state are means over any states that are degenerate with them. Those within 0.3 eV can differ, since a flatter band nearby can outweigh that state.", "The remaining notes are on the crystal's structure and ground state.", "The gap in r²SCAN is typically 20 to 30% too narrow, by our tests."], "caution": "Some of these results are doubtful; see the notes after them.", "values": {"filled_shells": {"C 2p": {"electrons_per_atom": 1.4, "centre_eV": -5.93, "lower_mark_eV": -6.2, "upper_mark_eV": -5.7}, "O 2p": {"electrons_per_atom": 4.9, "centre_eV": -2.98, "lower_mark_eV": -6.7, "upper_mark_eV": -0.5}, "F 2p": {"electrons_per_atom": 5.8, "centre_eV": -2.99, "lower_mark_eV": -3.2, "upper_mark_eV": -2.4}}, "shares_within_0.3_eV_of_the_valence_band_top_percent": {"O 2p": 98, "F 2p": 1, "the rest": 1}, "shares_within_0.3_eV_of_the_conduction_band_bottom_percent": {"O 2p": 1, "C 2p": 1, "the rest": 98}, "shares_of_the_highest_filled_state_percent": {"O 2p": 98, "F 2p": 1, "the rest": 1}, "shares_of_the_lowest_empty_state_percent": {"the rest": 100}}, "structure": {"cell": {"a": 6.647, "c": 14.029}, "sites": [["Na", "18e", 0.4276, 0, 0.25], ["C", "6a", 0, 0, 0.25], ["O", "18e", 0.8057, 0, 0.25], ["F", "6b", 0, 0, 0]], "relaxed_in": "r²SCAN", "starting_structure": "a calculated one, made by putting other elements into a structure from the Materials Project or the Crystallography Open Database and relaxing it with the learned potential PET-OMat"}, "ground_state": {"method": "r²SCAN", "program": "our DFT code", "energy_above_hull_meV_per_atom": 7, "magnetic_order": "none"}, "notes_on_the_results": {"notes": ["The rest of the states lies in shells that aren't named, such as most elements' outer s, or in no orbital, as between the atoms. At the conduction-band bottom it is so large that the named shells are a poor description. Most metals' empty p shells aren't projected on, so their neighbours' counts and shares take in part of that weight."]}, "run_times": {"this_property": ["Our DFT code, r²SCAN single point with density of states (16 atoms, 5×5×5 k-mesh, 11×11×11 k-mesh for the density of states): 14 s on 16 vCPUs (Intel Xeon)."]}}